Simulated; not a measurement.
{"formula": "TeSe2", "space_group": "P2_1", "property": "lattice thermal conductivity", "of": {"temperature_K": 300}, "method": {"name": "the phonons' Boltzmann equation with three-phonon, four-phonon and isotope scattering, and wave-like tunnelling between branches, on forces from r²SCAN+rVV10", "program": "The DFT code, phono3py 4.13 and FourPhonon 1.3, with our own scripts for the force constants and the isotopes' scattering", "known_error": "In our test of r²SCAN+rVV10 near 300 K on 14 crystals of layers or chains, and none of molecules, it was typically a factor of 1.4 from the measured value, and mostly too high. Our tests used an earlier version of our scripts."}, "notes": ["Te and Se are ordered here on sites with like surroundings, over which a real sample may mix them at random. The conductivity is the ordered model's. Scattering by disorder is left out, so the disordered alloy's may be several times lower, above all where it mixes unlike masses.", "The conductivity is a mean over directions, for the perfect lattice as it is at 0 K, whether or not that survives to this temperature.", "The force constants were fitted to the forces in 244 randomly displaced supercells, with Born charges found by perturbation theory with r²SCAN.", "The strongest bonds set the cubic forces' share, which says little of a loosely held atom.", "The carriers' medians are weighted by the heat that each mode carries, and that of the free path needn't be the product of the other two. These medians follow whichever modes still carry the heat, so more scattering can raise them.", "Branches are counted from the lowest at each wavevector.", "The phonons' mesh has 1,989 wavevectors, and a listed mode's share of the heat is that of all its equivalent wavevectors together. The modes nearest Γ also stand for the longer waves that the mesh misses, so their shares, and those of the lowest frequencies, depend on the mesh.", "Tunnelling between branches is in the conductivity, and is left out of the shares of the heat and of the medians.", "An element's sites are numbered in the order in which the structure lists them.", "Wavevectors q are in the reciprocal axes of the conventional cell.", "The values leave out spin–orbit coupling.", "The remaining notes are on the crystal's structure and ground state.", "Without spin–orbit coupling, a narrow gap in r²SCAN+rVV10 of a compound of Sb, Te, Hg or Tl can be too wide as well as too narrow."], "caution": "Some of these results are doubtful; see the notes after them.", "values": {"conductivity_W_per_m_K": 1.2, "conductivity_by_axis_W_per_m_K": null, "principal_conductivities_W_per_m_K": null, "isotopically_pure_conductivity_W_per_m_K": 1.2, "conductivity_in_100_nm_grains_W_per_m_K": 1.0, "frequency_below_which_heat_is_carried_in_100_nm_grains_cm-1": {"50%": 38, "90%": 85}, "percent_of_heat_by_the_lowest_three_branches_in_100_nm_grains": 61, "lattice_thermal_diffusivity_mm2_per_s": 0.92, "isochoric_heat_capacity_MJ_per_m3_K": 1.29, "heat_carriers": {"median_free_path_nm": null, "median_speed_km_per_s": 1.4, "median_lifetime_ps": null, "percent_of_heat_capacity_that_carries_half_the_heat": null}, "frequency_below_which_heat_is_carried_cm-1": {"50%": 33, "90%": 80}, "percent_of_heat_by_frequency_cm-1": {"0 to 20": 28, "20 to 40": 32, "40 to 60": 24, "60 to 80": 6, "80 to 100": 4, "100 to 120": 2, "over 120": 3}, "percent_of_heat_by_branch": {"1": 21, "2": 23, "3": 22, "4": 9, "5": 8, "6": 6, "7 to 18": 11}, "modes_that_carry_the_most_heat": [{"branch": 3, "at": "q = (1/13, 0, 0)", "equivalent_wavevectors": 2, "frequency_cm-1": 16, "speed_km_per_s": 3.3, "lifetime_ps": null, "percent_of_heat": null}, {"branch": 3, "at": "q = (0, 1/17, 0)", "equivalent_wavevectors": 2, "frequency_cm-1": 13, "speed_km_per_s": 2.8, "lifetime_ps": null, "percent_of_heat": null}, {"branch": 3, "at": "q = (0, 1/17, 1/9)", "equivalent_wavevectors": 4, "frequency_cm-1": 14, "speed_km_per_s": 2.6, "lifetime_ps": null, "percent_of_heat": null}, {"branch": 3, "at": "q = (1/13, 0, −1/9)", "equivalent_wavevectors": 2, "frequency_cm-1": 17, "speed_km_per_s": 3.1, "lifetime_ps": null, "percent_of_heat": null}, {"branch": 3, "at": "q = (0, 0, 1/9)", "equivalent_wavevectors": 2, "frequency_cm-1": 9, "speed_km_per_s": 2.0, "lifetime_ps": null, "percent_of_heat": null}, {"branch": 2, "at": "q = (0, 0, 1/9)", "equivalent_wavevectors": 2, "frequency_cm-1": 4, "speed_km_per_s": 1.2, "lifetime_ps": null, "percent_of_heat": null}, {"branch": 2, "at": "q = (1/13, 1/17, 0)", "equivalent_wavevectors": 4, "frequency_cm-1": 11, "speed_km_per_s": 1.6, "lifetime_ps": null, "percent_of_heat": null}, {"branch": 3, "at": "q = (1/13, 1/17, 0)", "equivalent_wavevectors": 4, "frequency_cm-1": 20, "speed_km_per_s": 2.6, "lifetime_ps": null, "percent_of_heat": null}], "heat_capacity_weighted_anharmonic_linewidth_percent_of_frequency": 2.7, "cubic_forces_at_classical_thermal_displacements_percent_of_harmonic": 21, "four_phonon_percent_of_heat_carrying_phonons_scattering": 10, "tunnelling_percent_of_conductivity": 5}, "structure": {"cell": {"a": 5.245, "b": 4.15, "c": 8.799, "beta": 102.66}, "sites": [["Te", "2a", 0.0989, 0, 0.2296], ["Se", "2a", 0.2839, 0.8975, 0.8781], ["Se", "2a", 0.489, 0.391, 0.331]], "relaxed_in": "r²SCAN+rVV10", "starting_structure": "a calculated one from the Alexandria database"}, "ground_state": {"method": "r²SCAN+rVV10", "program": "dft", "energy_above_hull_meV_per_atom": 28, "magnetic_order": "none"}, "notes_on_the_results": {"notes": ["The isotopes' scattering is by Tamura's formula, with each atom's density of modes from our own sum over 55,555 wavevectors, in place of phono3py's widths.", "The direction of the lowest principal value lies 1° from the normal to a and b.", "The values by direction aren't settled, since the mesh of phonons is too coarse for them.", "In a piezoelectric crystal single modes' lifetimes are sensitive to the dynamical quadrupoles, which are left out. So the listed modes have no lifetimes or shares of the heat, and only the speed is given for the carriers.", "The conductivity would be 17% higher without four-phonon scattering, and 5% lower in the relaxation-time approximation.", "Our own correction for the longest sound waves, which phono3py's mesh samples poorly, gives 6% of the conductivity.", "The grains' walls are taken to scatter every phonon. The conductivity in grains includes 0.06 W/(m K) of tunnelling, which was calculated again with the walls' scattering added to the modes' widths.", "Tunnelling isn't calculated again for the mean values without four-phonon scattering and with one isotope of each element, but is held at 0.06 W/(m K).", "By the fitted force constants, the lowest optical mode at Γ is 30 cm⁻¹, moving the atoms mostly along b, with 51% of its kinetic energy on Te and 49% on Se (31% on Se2 and 17% on Se1); and the lowest mode of the waves that double the cell, at q = (0, 0, 1/2), is 4 cm⁻¹, moving the atoms mostly along b, with 55% of its kinetic energy on Se (29% on Se2 and 27% on Se1) and 45% on Te. Under 40 cm⁻¹ the fit can be off by tens of cm⁻¹, and can hide a weak instability. A mode can be low because its atoms are heavy, so these shares needn't show which atom is held most loosely.", "A separate calculation of its harmonic spectrum, by frozen waves, found no imaginary mode at its own wavevectors.", "The remaining notes are on the crystal's structure and ground state.", "The crystal lies 28 meV per atom above another structure of this formula, one from the Materials Project in space group C2."]}, "run_times": {"this_property": ["Drawing of randomly displaced supercells: 1 s on 4 vCPUs (AMD EPYC).", "r²SCAN+rVV10 single point, 112 runs: from 7 s (24 atoms, 12 k-points) to 16 s (30 atoms, 12 k-points) on 16 vCPUs (AMD EPYC), summing to 20 min.", "r²SCAN+rVV10 single point, 136 runs: from 11 s (18 atoms, 8 k-points) to 23 s (24 atoms, 9 k-points) on 4 vCPUs (AMD EPYC), summing to 40 min.", "r²SCAN DFPT permittivity and Born charges with their ground state (6 atoms, 120 k-points, further k-points of its own for the field's response): 50 s on 16 vCPUs (AMD EPYC).", "phono3py and FourPhonon, phonon Boltzmann transport with three-phonon scattering and randomly sampled four-phonon processes, after a fit of force constants to given forces (6 atoms, 1,989 three-phonon q-points): 5.5 min on 16 vCPUs (AMD EPYC).", "Together these used 9.7 vCPU-hours."]}}